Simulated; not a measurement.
{"formula": "TiV3C", "space_group": "Pnma", "property": "optical response and colour of a metal", "method": {"name": "r²SCAN", "program": "dft", "known_error": "In our tests on 21 metals, its reflectance near 633 nm missed the measured one by 4 percentage points in the median, but by 19 to 28 in copper, TiN and AuAl₂, and in an earlier test by 38 in VN."}, "notes": ["The spectrum is that of independent particles, without local fields or spin–orbit coupling. The free electrons' damping isn't calculated, but taken as 0.1 eV. The transitions between bands are smeared by 0.1 eV, and their lifetimes, which would smooth peaks and dips, are left out.", "A reflectance is a flat surface's at normal incidence, and the colour is that of its mirror reflection in daylight. They and ε are means over polarisations. The film is free-standing and has that mean ε, and the sunlight is AM1.5G. The sphere is far smaller than the wavelength, and a value for a range is a mean over photon energy. The dip is the lowest clear local minimum from 390 to 750 nm, and its place is only rough.", "The lowest plasmon is taken as the first energy at which ε₁ rises through zero with an ε₂ under 2, or under 5 if that zero is sharp. The strongest peak of energy loss can lie far higher. Over 8 eV ε₁ often grazes zero, so the plasmon can be many eV wide, and another zero could have counted. Its energy hasn't been tested against measurement."], "values": {"unscreened_plasma_energy_of_free_electrons_eV": 2.81, "least_unscreened_plasma_energy_over_polarisations_eV": 1.62, "polarisation_of_plasmon_and_onset": "along b", "lowest_plasmon_eV": 15.34, "interband_onset_eV": null, "reflectance_percent": {"450 nm": 52, "550 nm": 52, "633 nm": 56, "650 nm": 56}, "permittivity_at_633_nm": {"ε1": 2.4, "ε2": 25}, "dip_in_reflectance": {"wavelength_nm": 530, "reflectance_percent": 51}, "interband_ε2": {"0.5 eV": 90, "0.75 eV": 53, "1 eV": 41, "1.25 eV": 37, "1.5 eV": 30, "2 eV": 24, "3 eV": 22, "5 eV": 10}, "colour_CIELAB": {"L*": 78, "a*": 2, "b*": 1, "C*": 3}, "sunlight_absorbed_by_an_opaque_piece_percent": 41, "daylight_through_a_10_nm_film_percent": 20, "width_of_hyperbolic_range_eV": 0.0, "absorption_of_a_small_sphere_in_water_um2_per_um3": {"400 to 700 nm": 11, "700 to 1350 nm": 4.2}, "mean_interband_ε2_from_800_to_2500_nm": 46}, "structure": {"cell": {"a": 7.647, "b": 3.038, "c": 10.35}, "sites": [["Ti", "4c", 0.1785, 0.25, 0.0224], ["V", "4c", 0.0524, 0.25, 0.42], ["V", "4c", 0.3464, 0.25, 0.2815], ["V", "4c", 0.4013, 0.25, 0.7299], ["C", "4c", 0.1397, 0.25, 0.6302]], "relaxed_in": "r²SCAN", "starting_structure": "a calculated one from the Alexandria database"}, "ground_state": {"method": "r²SCAN", "program": "dft", "energy_above_hull_meV_per_atom": 83, "magnetic_order": "none"}, "notes_on_the_results": {"notes": ["The free electrons' plasma energy is 2.81 eV (2.7 along a, 3.7 along b and 1.6 along c). The plasmon is given for light polarised along b, where the crystal conducts best. That polarisation's ε₁ first rises through zero at 1.57 eV, but with an ε₂ of 28 that is too damped to count as a plasmon. The lowest zero that is sharp, or has little loss, is the plasmon at 15.34 eV.", "For light polarised along b, the ε₂ of the transitions between bands is already over 1 at 0.3 eV, the lowest energy that is looked at, so no onset is given. A clear window, in which it stays under 1 just above the plasmon, is looked for only where the plasmon lies under 5 eV.", "The absorption of a small sphere of it in water has no strong, clear peak between 0.5 and 5 eV, but rises to 52 μm² per μm³ by 5 eV. The sphere's plasmon needs ε₁ near −3.5 and a small ε₂.", "From 0.3 eV, the lowest energy that is looked at, to 1.85 eV, ε₁ is negative for one polarisation and positive for another, and that is the widest of several such stretches. But to count as hyperbolic it has to be larger in size than ε₂ in both, and no such range is 0.05 eV wide. Within that stretch it comes nearest at 0.30 eV, where ε is −4.2 + 242i along a, −77 + 193i along b and 43 + 115i along c."]}, "run_times": {"this_property": ["r²SCAN single point with independent-particle optics (20 atoms, 240 k-points, 120-point k-mesh for the optics, 270 bands, k·p interpolation between the k-points): 70 s on 16 vCPUs (AMD EPYC)."]}}